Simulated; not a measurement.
{"fragment": "CCC", "formula": "C3", "face": "Ir(211)", "about": "Part of a survey of atoms and small clusters of C, B, Si and P, some with N or O, which a precursor or co-reactant might leave in the thermal atomic layer deposition of Ir on itself. The slab was cut from the crystal at rev-vdW-DF2's lattice (a = 3.859 Å), and is 8.5 Å thick, with its lowest 50% of atoms held. It has (111) terraces three atoms wide, between (100) steps. In rev-vdW-DF2's tests of this slab with Cl, CO and an adatom, a finer k-mesh than the energies' moved an energy of adsorption by up to 0.008 eV (0.4%), a wider cell (where the site was the same) by 0.009 eV (0.5%), and more held layers by 0.02 eV (1.2%), where the percentages are of those energies' mean size.", "method": "Plane-wave PAW DFT. rev-vdW-DF2 made the structures and vibrations, from starts that learned potentials proposed, and r²SCAN+rVV10, optB88-vdW and RPBE are single points on those structures. optB88-vdW is close kin to rev-vdW-DF2, so their agreement shows little, and RPBE has no dispersion, so it binds large fragments too weakly. A star marks what is adsorbed. Each fragment is alone in its cell on a clean face, where a film that grows is crowded and rough. Energies are electronic, with no zero-point energy unless they say so. The slab is Ir72, with its lowest 36 atoms held, in a cell of 1.09 nm² by 22.5 Å, with a dipole correction. Its k-mesh is 2×2 shifted for structures and 3×3 shifted for energies, which are extrapolated from a Gaussian smearing of 0.2 eV. Each energy had a search for lower electronic states. rev-vdW-DF2's also tested for a magnet, and the other methods have spin only where it found one. Free molecules and solids were relaxed in rev-vdW-DF2 too, in cells and meshes of their own, and each method has one cutoff for them and the slab. Atoms count as bonded within 1.22 times the sum of their covalent radii plus 0.1 Å, and hollows of different stacking aren't told apart. Wavenumbers are with the slab held still, so by the reduced mass the stretch of a bond to one of its atoms is too low, by up to about half where that atom is much the lighter.", "search": "The learned potential PET-MAD relaxed 112 starts, which were made by docking it at random sites. It then tried 64 changes to the lowest. Another learned potential relaxed 144 more starts. DFT relaxed 2 of the proposed structures.", "known_errors": ["Against 9 binding energies of H, O and small molecules on Ru, Rh and Ir, derived from measurements, the mean absolute error was 0.33 eV (29% of the mean size) in rev-vdW-DF2, 0.49 (43%) in r²SCAN+rVV10, 0.33 (29%) in optB88-vdW and 0.29 (25%) in RPBE. In rev-vdW-DF2, all of them were too strong. RPBE's error is mostly that of NH₃ and two alkanes, which it binds too weakly or not at all. In rev-vdW-DF2, 7 differences between them of over 0.2 eV (0.61 on average) were 25% off, and 100% had the right sign. So rev-vdW-DF2 missed our pass mark (0.2 eV and 25%, with differences under 50% off and 85% right in sign). Trends between faces are barely tested. No measured case had a halogen, a precursor or a large ligand, or was on Mo or a compound.", "No measured case had B, Si, P, a bare cluster or a C–C scission, and the error in an energy of formation grows with each atom.", "A random 75 early fragments were searched again, about three times as hard and from another seed. In rev-vdW-DF2 that found a state over 0.1 eV lower (3% of a mean formation energy) in 6 of them, by at most 0.8 eV. The larger ones among them had had about 50 to 65 starts on PET-MAD, where later ones have 112."], "formation_energy_eV": {"reaction": "3 CH4(g) → CCC* + 6 H2(g)", "rev-vdW-DF2": 4.48, "r²SCAN+rVV10": 4.79, "optB88-vdW": 4.64, "RPBE": 5.48, "range": "1.00 eV, 21% of their mean size (0.31 eV without RPBE)", "signs": "agree"}, "formation_energy_per_atom_eV": {"rev-vdW-DF2": 1.49, "r²SCAN+rVV10": 1.6, "optB88-vdW": 1.55, "RPBE": 1.83}, "in_rev-vdW-DF2": {"bonded": "C to 3 Ir; C to 2 Ir (×2)", "bonds_to_the_slab_Å": {"C1–Ir(s)": [2.04, 2.05, 2.12], "C2–Ir(s)": [2.17, 2.28], "C3–Ir(s)": [1.91, 2.08]}, "own_bonds_Å": {"C1–C2": 1.41, "C2–C3": 1.37}, "bader_charge_e": -0.81, "bader_charges_e": {"C1": -0.31, "C2": -0.2, "C3": -0.29}, "work_function_eV": {"clean": 5.53, "with_it": 5.57}, "d_band_centre_of_the_bonded_atoms_when_clean_eV": -2.12, "largest_move_of_a_slab_atom_Å": 0.17, "wavenumbers_cm-1": "247 333 355 383 467 509 569 1006 1396", "poses_and_their_eV_above_it_on_the_structures_mesh": [["C to 3 Ir; C to 2 Ir (×2)", 0.0], ["C to 3 Ir (×2); C to 2 Ir", 0.03]], "structure_Å": "C1 0.00 0.00 0.35; C2 -0.57 -1.23 0.76; C3 -0.33 -2.56 0.92; Ir(s) -0.73 -0.79 -1.48; Ir(s) -0.41 1.79 -0.56; Ir(s) 1.79 0.08 -0.62; Ir(s) -2.24 -2.46 0.11; Ir(s) 0.02 -4.26 0.10"}, "run_times": ["a search for a fragment's poses with the learned potential PET-MAD (75 atoms): 248 s on 16 vCPUs (AMD EPYC).", "relaxations with a learned potential, and not DFT (75 atoms): 13 s on one shared H100.", "rev-vdW-DF2 relaxation of a slab, 3 runs (72 to 75 atoms): 37 to 240 s each on 16 vCPUs (AMD EPYC, Intel Xeon).", "rev-vdW-DF2 single point on a slab, with a search for lower electronic states, 4 runs (72 to 75 atoms): 26 to 334 s each on 16 vCPUs (AMD EPYC).", "r²SCAN+rVV10 single point on a slab, with a search for lower electronic states, 2 runs (72 to 75 atoms): 129 to 165 s each on 16 vCPUs (AMD EPYC).", "optB88-vdW single point on a slab, with a search for lower electronic states, 2 runs (72 to 75 atoms): 40 to 56 s each on 16 vCPUs (AMD EPYC).", "RPBE single point on a slab, with a search for lower electronic states, 2 runs (72 to 75 atoms): 47 to 50 s each on 16 vCPUs (AMD EPYC, Intel Xeon).", "rev-vdW-DF2 force constants of an adsorbate by finite differences in the DFT code (75 atoms): 309 s on 16 vCPUs (AMD EPYC)."]}